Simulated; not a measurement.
{"formula": "LaMoBO6", "space_group": "P2_1/c", "property": "electric field gradients and quadrupole couplings", "method": {"name": "r²SCAN", "program": "dft", "known_error": "In our tests on 74 crystals, 83 quadrupole couplings of various elements lay typically 10% from the measured ones, and within 25% four times in five, though small ones can be far off."}, "notes": ["The gradients are for atoms at rest. Vzz is the tensor's principal value of largest size. A coupling is the size of eQVzz/h, for the isotope's tabulated quadrupole moment Q (Stone, IAEA, INDC(NDS)-0833, 2021). A site's number counts its element's sites in the structure's order.", "The remaining notes are on the crystal's structure and ground state.", "In a wide-gap oxide of Ti, V, Nb, Ta, Mo or W, the gap in r²SCAN is typically 0 to 15% below the measured edge of absorption, by our tests."], "structure": {"cell": {"a": 10.304, "b": 4.169, "c": 23.809, "beta": 115.16}, "sites": [["La", "4e", 0.1687, 0.2155, 0.4848], ["La", "4e", 0.3321, 0.7469, 0.7648], ["Mo", "4e", 0.0346, 0.6961, 0.8397], ["Mo", "4e", 0.4663, 0.1713, 0.9097], ["B", "4e", 0.1928, 0.6651, 0.5954], ["B", "4e", 0.3054, 0.1656, 0.6539], ["O", "4e", 0.0333, 0.2217, 0.347], ["O", "4e", 0.0889, 0.7307, 0.0428], ["O", "4e", 0.1025, 0.7165, 0.4224], ["O", "4e", 0.1492, 0.215, 0.2082], ["O", "4e", 0.1506, 0.7191, 0.305], ["O", "4e", 0.2296, 0.1591, 0.1003], ["O", "4e", 0.2683, 0.6588, 0.149], ["O", "4e", 0.3498, 0.741, 0.0418], ["O", "4e", 0.3508, 0.2457, 0.4446], ["O", "4e", 0.3989, 0.2411, 0.3272], ["O", "4e", 0.4094, 0.2344, 0.207], ["O", "4e", 0.4684, 0.747, 0.4026]], "relaxed_in": "r²SCAN", "starting_structure": "a measured one from the Crystallography Open Database"}, "values": {"sites": {"La1": {"Vzz_1e21_V_per_m2": 12.1, "asymmetry": 0.34, "isotope": "139La", "quadrupole_coupling_size_MHz": 60.0, "highest_NQR_line_MHz": 12.7}, "La2": {"Vzz_1e21_V_per_m2": 8.95, "asymmetry": 0.57, "isotope": "139La", "quadrupole_coupling_size_MHz": 44.6, "highest_NQR_line_MHz": 9.24}, "Mo1": {"Vzz_1e21_V_per_m2": 10.5, "asymmetry": 0.09, "isotope": "95Mo", "quadrupole_coupling_size_MHz": 5.57, "highest_NQR_line_MHz": 1.67}, "Mo2": {"Vzz_1e21_V_per_m2": 10.5, "asymmetry": 0.15, "isotope": "95Mo", "quadrupole_coupling_size_MHz": 5.58, "highest_NQR_line_MHz": 1.67}, "B1": {"Vzz_1e21_V_per_m2": 2.71, "asymmetry": 0.5, "Vzz_axis": "at 89° to its shortest bond (to O)", "isotope": "11B", "quadrupole_coupling_size_MHz": 2.66, "highest_NQR_line_MHz": 1.39}, "B2": {"Vzz_1e21_V_per_m2": 2.7, "asymmetry": 0.5, "Vzz_axis": "at 89° to its shortest bond (to O)", "isotope": "11B", "quadrupole_coupling_size_MHz": 2.65, "highest_NQR_line_MHz": 1.38}, "O1": {"Vzz_1e21_V_per_m2": -2.06, "asymmetry": 0.43, "isotope": "17O", "quadrupole_coupling_size_MHz": 1.28, "highest_NQR_line_MHz": 0.37}, "O2": {"Vzz_1e21_V_per_m2": -6.09, "asymmetry": 0.47, "isotope": "17O", "quadrupole_coupling_size_MHz": 3.77, "highest_NQR_line_MHz": 1.09}, "O3": {"Vzz_1e21_V_per_m2": 3.45, "asymmetry": 0.14, "isotope": "17O", "quadrupole_coupling_size_MHz": 2.13, "highest_NQR_line_MHz": 0.638}, "O4": {"Vzz_1e21_V_per_m2": 2.71, "asymmetry": 0.42, "isotope": "17O", "quadrupole_coupling_size_MHz": 1.68, "highest_NQR_line_MHz": 0.487}, "O5": {"Vzz_1e21_V_per_m2": 2.45, "asymmetry": 0.18, "isotope": "17O", "quadrupole_coupling_size_MHz": 1.52, "highest_NQR_line_MHz": 0.452}, "O6": {"Vzz_1e21_V_per_m2": 8.59, "asymmetry": 0.78, "isotope": "17O", "quadrupole_coupling_size_MHz": 5.32, "highest_NQR_line_MHz": 1.46}, "O7": {"Vzz_1e21_V_per_m2": 8.57, "asymmetry": 0.79, "isotope": "17O", "quadrupole_coupling_size_MHz": 5.3, "highest_NQR_line_MHz": 1.45}, "O8": {"Vzz_1e21_V_per_m2": 2.82, "asymmetry": 0.52, "isotope": "17O", "quadrupole_coupling_size_MHz": 1.75, "highest_NQR_line_MHz": 0.5}, "O9": {"Vzz_1e21_V_per_m2": 2.46, "asymmetry": 0.41, "isotope": "17O", "quadrupole_coupling_size_MHz": 1.52, "highest_NQR_line_MHz": 0.443}, "O10": {"Vzz_1e21_V_per_m2": 3.43, "asymmetry": 0.1, "isotope": "17O", "quadrupole_coupling_size_MHz": 2.13, "highest_NQR_line_MHz": 0.636}, "O11": {"Vzz_1e21_V_per_m2": -6.0, "asymmetry": 0.47, "isotope": "17O", "quadrupole_coupling_size_MHz": 3.71, "highest_NQR_line_MHz": 1.07}, "O12": {"Vzz_1e21_V_per_m2": -2.06, "asymmetry": 0.52, "isotope": "17O", "quadrupole_coupling_size_MHz": 1.28, "highest_NQR_line_MHz": 0.366}}}, "ground_state": {"method": "r²SCAN", "program": "dft", "energy_above_hull_meV_per_atom": 1, "magnetic_order": "none"}, "notes_on_the_results": {"notes": ["By Löwdin's projections, B1's p orbital along the axis of Vzz holds 0.50 electrons, and the two across it 0.63 each on average; B2's p orbital along the axis of Vzz holds 0.50 electrons, and the two across it 0.63 each on average. These counts move charge from anions to cations, so they compare only between sites with like neighbours, and to about 0.03 electron. In our tests an imbalance of under 0.2 electron followed the gradient poorly."]}, "run_times": {"this_property": ["r²SCAN single point with electric field gradients (72 atoms, 42 k-points): 44 s on 16 vCPUs (AMD EPYC).", "r²SCAN single point (72 atoms, 42 k-points): 74 s on 16 vCPUs (AMD EPYC).", "Together these used 31 vCPU-minutes."]}}